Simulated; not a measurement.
{"formula": "ZnInGaO4", "crystal": "ordered InGaZnO4", "space_group": "R3m", "property": "how much a point defect lowers the lattice thermal conductivity", "of": {"defect": "Ba on In's site", "site": "3a (0, 0, 0.2153)", "charge": -1, "unpaired_electrons": 0, "guest's_distance_from_that_site_in_r²SCAN_Å": 0.35, "masses_amu": {"Ba": 137.3, "In": 114.8}, "1e20_per_cm3_as_percent_of_the_atoms": 0.12}, "series": ["Defects on In's site in ordered InGaZnO4, at a charge of −1, as scatterers of heat", "Ba on In's site in ordered InGaZnO4, at each charge, as a scatterer of heat", "Ba on In's site in different crystals, at a charge of −1, as a scatterer of heat"], "method": {"programs": "VASP 6.6.1 for the forces, phono3py 4.13 for three-phonon scattering and the Boltzmann equation, FourPhonon 1.3 for four-phonon scattering, and our own scripts for the sum over the three lowest branches, isotope scattering (by Tamura's formula), relaxations, force constants and T-matrix", "steps": ["The defect's spin and starting structure were taken from a separate search of ours in VASP, among several structures. By that search's energies in r²SCAN, set against HSE06's band edges, this is its stable charge for Fermi levels from 0.74 to 3.03 eV above the valence-band top, in a gap of 3.03 eV.", "It was relaxed in r²SCAN in supercells of 63 and 175 sites, and from r²SCAN's structure in HSE06 and in PBEsol in 63, each at that method's own lattice constants, in a uniform background charge. Its distances and stretching constants are given for the large supercell in r²SCAN, and for the small one in the other two.", "In each of those, force constants were calculated for the guest and its first neighbours, and for any far-moved or spin-bearing atoms and their neighbours, by moves of ±0.02 Å, with symmetry used for equivalent atoms. In r²SCAN's small supercell that was done for the nearest 18 atoms, out to about the second neighbours, and every method takes the outer ones' part from there. HSE06 and PBEsol take the change from the small supercell to the large one from r²SCAN. Further out, to about 9 Å, the change in the force constants comes from the defect's strain and the pure crystal's third-order constants.", "Each phonon's rate of scattering is the T-matrix's, which holds to all orders for one defect in an endless crystal (after Mingo and others, 2010). It's averaged over the defect's orientations, multiplied by the concentration, and added to the phonon's other rates. A rate that is given for a frequency is a weighted mean over the phonons within about 12% of it, each scaled to it as the fourth power (or within about 20% and as the square, for the pure crystal's). So near a sharp resonance it can be far from the rate at that very frequency. Mass and bonds interfere, so their separate parts don't add up to the whole. A resonance here is a frequency at which one scattering channel's phase shift rises through an odd multiple of π/2, where that channel scatters as strongly as it can. It may be sharp or very broad, and is counted only if the shift goes on by at least 0.1π before it falls back. The shifts are found with the crystal's spectrum smoothed over about 0.2% of its highest frequency, so a resonance that needs a sharper feature of that spectrum, such as a flat band's edge, isn't counted. In 200 tests on coarser grids of frequencies and wavevectors, 96% gave the same result within 3%. In the others the lowest resonance moved by up to 60%, or was found on only one grid.", "The pure crystal was relaxed in each method, at 0 K and with no thermal expansion. HSE06's was relaxed in r²SCAN with the hybrid's change in the forces and stress added, as found in a supercell of 63 atoms.", "Its harmonic force constants come from moving each atom by ±0.02 Å, in r²SCAN in a supercell of 224 atoms. HSE06's and PBEsol's are those, plus the method's own difference from r²SCAN in 63 atoms. Each supercell has one k-point, away from Γ, and a cutoff of 420 eV. The dipoles' long-range part has VASP's Born charges in PBEsol, and the electronic permittivity in r²SCAN from our DFT code. It's multiplied by 1.07 in HSE06 and 0.89 in PBEsol, as fitted to their distant force constants.", "Its third- and fourth-order constants were fitted to the forces in small, randomly shaken supercells, in r²SCAN and in PBEsol. HSE06 has no fit of its own. It takes r²SCAN's, with the third order multiplied by 0.97, the ratio of the two methods' cubic forces in one shaken supercell.", "The conductivity is the lattice's alone, with three-phonon, four-phonon and natural isotope scattering, and is a mean over directions unless one is named. Relaxation times were summed over a mesh of 4,761 wavevectors, except in the three lowest branches, which our own script summed over 6,000 distinct ones that crowd towards Γ. There the three- and four-phonon rates are interpolated, with the three-phonon ones near Γ calculated on meshes two and four times as fine. For longer waves than were calculated, both are taken to fall as the square of the frequency. What the full solution of the Boltzmann equation adds to the relaxation times' result was taken from a mesh of 729 wavevectors, and the tunnelling between branches was added."], "known_error": "This method missed our pass mark against measurements at 300 K. For 11 impurities that give few free carriers, r²SCAN's added thermal resistivity is typically off by a factor of 1.6, either way, where the mark was 1.5. The worst three are off by 2.5 to 3, and the conductivity itself typically by 22%. Of 21 pairs of their samples that differ clearly, 15 are in the right order. A twelfth impurity gave no result. No oxide is in that check. It's much worse for dopants that give free carriers. For five in Si, 3C-SiC and GaN, the measured added resistivity is typically four times r²SCAN's, and can be far more, probably because the carriers' own scattering is left out. So these values aren't those of a crystal with that many free carriers. The change in the force constants is cut off beyond the nearest atoms, in every method alike. Against r²SCAN's own forces for a frozen sound wave, on ten dopants, that put the bonds' part of the scattering off by about 10% in the middle of the acoustic band, and by a typical factor of 1.5 (2.7 at worst) at the lowest frequencies tested, either way. Against published calculations of 12 defects, r²SCAN's added resistivity is within 40% for nine. For three shallow dopants it's about two to four times smaller than theirs, which we haven't explained."}, "results": {"r²SCAN": {"mean_conductivity_at_300_K_without_free_carriers_W_per_m_K": {"pure": 24.6, "1e17 per cm³": 24.6, "1e18 per cm³": 24.5, "1e19 per cm³": 23.8, "1e20 per cm³": 20.2, "1e21 per cm³": 12.1}, "defects_per_cm3_that_lower_it_by": {"a tenth": 4.1e+19, "half": 9.5e+20}, "with_1e20_defects_per_cm3": {"fall_at_300_K_percent": 18, "added_thermal_resistivity_at_300_K_m_K_per_kW": 8.9, "conductivity_at_300_K_with_part_of_the_scattering_W_per_m_K": {"the change of mass alone": 24.4, "the change of the bonds alone": 20.9}, "other_conductivities_W_per_m_K": {"across c, at 300 K": {"pure": 27.8, "with_defects": 22.4}, "along c, at 300 K": {"pure": 18.2, "with_defects": 15.8}, "at 200 K": {"pure": 43.5, "with_defects": 32.5}, "at 400 K": {"pure": 17.2, "with_defects": 14.8}, "at 600 K": {"pure": 10.6, "with_defects": 9.6}, "with boundaries that limit free paths to 20 nm, at 300 K": {"pure": 5.76, "with_defects": 5.11}, "with boundaries that limit free paths to 100 nm, at 300 K": {"pure": 10.4, "with_defects": 8.58}, "with boundaries that limit free paths to 1000 nm, at 300 K": {"pure": 17.0, "with_defects": 13.4}}, "below_which_half_of_the_heat_is_carried_by_relaxation_times_at_300_K": {"frequency_THz": {"pure": 1.7}, "free_path_nm": {"pure": 180}}, "mean_scattering_rates_of_phonons_at_300_K_per_ns": {"0.5 THz": {"by_the_defects": 0.019, "by_their_mass_alone": 0.00062, "by_their_bonds_alone": 0.017, "in_the_pure_crystal": 1.8}, "1 THz": {"by_the_defects": 0.4, "by_their_mass_alone": 0.01, "by_their_bonds_alone": 0.3, "in_the_pure_crystal": 8.0}, "1.5 THz": {"by_the_defects": 26, "by_their_mass_alone": 0.062, "by_their_bonds_alone": 46, "in_the_pure_crystal": 21}, "2 THz": {"by_the_defects": 6.8, "by_their_mass_alone": 0.24, "by_their_bonds_alone": 5.9, "in_the_pure_crystal": 37}, "3 THz": {"by_the_defects": 53, "by_their_mass_alone": 5.8, "by_their_bonds_alone": 43, "in_the_pure_crystal": 130}, "4 THz": {"by_the_defects": 57, "by_their_bonds_alone": 53, "in_the_pure_crystal": 170}}}, "lowest_resonance": {"frequency_THz": 1.4}, "the_guest's_neighbours": [{"to": "3 O", "distance_Å": 2.51, "stretching_constant_eV_per_Å2": 4.3}, {"to": "3 O", "distance_Å": 2.6, "stretching_constant_eV_per_Å2": 2.8}], "In's_neighbours_in_the_pure_crystal": [{"to": "6 O", "distance_Å": 2.19, "stretching_constant_eV_per_Å2": 4.3}], "principal_stiffnesses_against_moving_that_atom_alone_eV_per_Å2": {"Ba": [5.5, 14.5, 14.5], "In in the pure crystal": [10.3, 19.5, 19.5]}}, "HSE06": {"mean_conductivity_at_300_K_without_free_carriers_W_per_m_K": {"pure": 25.5, "1e17 per cm³": 25.5, "1e18 per cm³": 25.4, "1e19 per cm³": 24.6, "1e20 per cm³": 21.2, "1e21 per cm³": 12.9}, "defects_per_cm3_that_lower_it_by": {"a tenth": 4.5e+19, "half": "over 1e21"}, "with_1e20_defects_per_cm3": {"fall_at_300_K_percent": 17, "added_thermal_resistivity_at_300_K_m_K_per_kW": 8.0, "conductivity_at_300_K_with_part_of_the_scattering_W_per_m_K": {"the change of mass alone": 25.2, "the change of the bonds alone": 21.8}, "other_conductivities_W_per_m_K": {"across c, at 300 K": {"pure": 28.7, "with_defects": 23.4}, "along c, at 300 K": {"pure": 19.1, "with_defects": 16.7}, "at 200 K": {"pure": 44.8, "with_defects": 33.9}, "at 400 K": {"pure": 17.8, "with_defects": 15.4}, "at 600 K": {"pure": 11.0, "with_defects": 9.99}, "with boundaries that limit free paths to 20 nm, at 300 K": {"pure": 5.88, "with_defects": 5.26}, "with boundaries that limit free paths to 100 nm, at 300 K": {"pure": 10.7, "with_defects": 8.92}, "with boundaries that limit free paths to 1000 nm, at 300 K": {"pure": 17.4, "with_defects": 13.9}}, "below_which_half_of_the_heat_is_carried_by_relaxation_times_at_300_K": {"frequency_THz": {"pure": 1.7}, "free_path_nm": {"pure": 180}}, "mean_scattering_rates_of_phonons_at_300_K_per_ns": {"0.5 THz": {"by_the_defects": 0.015, "by_their_mass_alone": 0.00058, "by_their_bonds_alone": 0.013, "in_the_pure_crystal": 1.7}, "1 THz": {"by_the_defects": 0.43, "by_their_mass_alone": 0.0098, "by_their_bonds_alone": 0.26, "in_the_pure_crystal": 8.2}, "1.5 THz": {"by_the_defects": 5.0, "by_their_mass_alone": 0.059, "by_their_bonds_alone": 28, "in_the_pure_crystal": 20}, "2 THz": {"by_the_defects": 5.7, "by_their_mass_alone": 0.22, "by_their_bonds_alone": 5.0, "in_the_pure_crystal": 35}, "3 THz": {"by_the_defects": 41, "by_their_mass_alone": 8.3, "by_their_bonds_alone": 33, "in_the_pure_crystal": 120}, "4 THz": {"by_the_defects": 56, "by_their_bonds_alone": 51, "in_the_pure_crystal": 170}}}, "lowest_resonance": {"frequency_THz": 1.3}, "the_guest's_neighbours": [{"to": "3 O"}, {"to": "1 O", "distance_Å": 2.56, "stretching_constant_eV_per_Å2": 3.0}, {"to": "2 O", "distance_Å": 2.58, "stretching_constant_eV_per_Å2": 2.9}], "In's_neighbours_in_the_pure_crystal": [{"to": "6 O", "distance_Å": 2.19, "stretching_constant_eV_per_Å2": 4.1}], "principal_stiffnesses_against_moving_that_atom_alone_eV_per_Å2": {"Ba": [5.3, 14.6, 14.7], "In in the pure crystal": [10.3, 19.5, 19.5]}}, "PBEsol": {"mean_conductivity_at_300_K_without_free_carriers_W_per_m_K": {"pure": 23.3, "1e17 per cm³": 23.3, "1e18 per cm³": 23.2, "1e19 per cm³": 22.5, "1e20 per cm³": 19.1, "1e21 per cm³": 11.4}, "defects_per_cm3_that_lower_it_by": {"a tenth": 4.1e+19, "half": 9.4e+20}, "with_1e20_defects_per_cm3": {"fall_at_300_K_percent": 18, "added_thermal_resistivity_at_300_K_m_K_per_kW": 9.4, "conductivity_at_300_K_with_part_of_the_scattering_W_per_m_K": {"the change of mass alone": 23.1, "the change of the bonds alone": 19.7}, "other_conductivities_W_per_m_K": {"across c, at 300 K": {"pure": 26.2, "with_defects": 21.1}, "along c, at 300 K": {"pure": 17.5, "with_defects": 15.1}, "at 200 K": {"pure": 41.0, "with_defects": 30.6}, "at 400 K": {"pure": 16.3, "with_defects": 14.0}, "at 600 K": {"pure": 10.2, "with_defects": 9.18}, "with boundaries that limit free paths to 20 nm, at 300 K": {"pure": 5.48, "with_defects": 4.88}, "with boundaries that limit free paths to 100 nm, at 300 K": {"pure": 9.81, "with_defects": 8.16}, "with boundaries that limit free paths to 1000 nm, at 300 K": {"pure": 16.0, "with_defects": 12.7}}, "below_which_half_of_the_heat_is_carried_by_relaxation_times_at_300_K": {"frequency_THz": {"pure": 1.6}, "free_path_nm": {"pure": 190}}, "mean_scattering_rates_of_phonons_at_300_K_per_ns": {"0.5 THz": {"by_the_defects": 0.023, "by_their_mass_alone": 0.00068, "by_their_bonds_alone": 0.022, "in_the_pure_crystal": 1.9}, "1 THz": {"by_the_defects": 0.62, "by_their_mass_alone": 0.011, "by_their_bonds_alone": 0.41, "in_the_pure_crystal": 8.4}, "1.5 THz": {"by_the_defects": 4.3, "by_their_mass_alone": 0.068, "by_their_bonds_alone": 16, "in_the_pure_crystal": 22}, "2 THz": {"by_the_defects": 7.3, "by_their_mass_alone": 0.31, "by_their_bonds_alone": 5.9, "in_the_pure_crystal": 40}, "3 THz": {"by_the_defects": 56, "by_their_mass_alone": 3.3, "by_their_bonds_alone": 41, "in_the_pure_crystal": 120}, "4 THz": {"by_the_defects": 48, "by_their_mass_alone": 4.5, "by_their_bonds_alone": 45, "in_the_pure_crystal": 190}}}, "lowest_resonance": {"frequency_THz": 1.3}, "the_guest's_neighbours": [{"to": "3 O"}, {"to": "1 O", "distance_Å": 2.58, "stretching_constant_eV_per_Å2": 2.7}, {"to": "2 O", "distance_Å": 2.59, "stretching_constant_eV_per_Å2": 2.5}], "In's_neighbours_in_the_pure_crystal": [{"to": "6 O", "distance_Å": 2.19, "stretching_constant_eV_per_Å2": 4.1}], "principal_stiffnesses_against_moving_that_atom_alone_eV_per_Å2": {"Ba": [5.2, 13.7, 13.7], "In in the pure crystal": [9.7, 18.4, 18.4]}}}, "structure": {"host": {"cell_in_Å": {"r²SCAN": {"a": 3.317, "c": 25.809}, "HSE06": {"a": 3.313, "c": 25.837}, "PBEsol": {"a": 3.317, "c": 25.791}}, "sites_in_r²SCAN": [["Zn", "3a", 0.0, 0.0, -0.0004], ["In", "3a", 0.0, 0.0, 0.2153], ["Ga", "3a", 0.0, 0.0, 0.4313], ["O", "3a", 0.0, 0.0, 0.0973], ["O", "3a", 0.0, 0.0, 0.3548], ["O", "3a", 0.0, 0.0, 0.507], ["O", "3a", 0.0, 0.0, 0.9232]], "starting_structure": "a calculated one from the Materials Project"}, "the_guest's_place_in_r²SCAN_as_fractions_of_the_cell": [0.0, 0.0, 0.229], "nearby_atoms_in_r²SCAN_in_Å_from_the_guest_with_x_along_a_and_y_in_the_plane_of_a_and_b": [["Ba", 0.0, 0.0, 0.0], ["O", -2.05, 1.18, 0.84], ["O", 0.0, -2.37, 0.84], ["O", 2.05, 1.18, 0.84], ["O", -1.87, -1.08, -1.45], ["O", 0.0, 2.16, -1.45], ["O", 1.87, -1.08, -1.45], ["O", 0.0, 0.0, 3.14], ["O", 0.0, 0.0, -3.27], ["Zn", -1.73, 1.0, 2.74], ["In", 1.68, -2.93, -0.36], ["Zn", 0.0, -2.0, 2.74], ["In", 1.7, 2.92, -0.36], ["In", -1.7, 2.92, -0.36], ["In", 3.38, 0.01, -0.36], ["In", -3.38, 0.01, -0.36], ["In", -1.68, -2.93, -0.36], ["Zn", 1.73, 1.0, 2.74]]}, "notes": {"on all the methods": ["These values are for this defect alone, spread at random, with no clusters or precipitates. The higher concentrations may be far more than the crystal can dissolve.", "A charged defect comes with free carriers or with other defects that balance its charge, and their own scattering is left out, as is any heat that carriers conduct. For a shallow dopant, the free carriers can scatter more than the dopant does.", "The charge's pull on the ions is included only within the supercell. In 16 tests in r²SCAN, carrying it on to 11 Å by Coulomb's law typically raised the added resistivity by about 10% (from −4 to +21%), so it's probably a little low here, unless other charges screen that pull. The rates at the lowest frequencies typically rose by half, and at most nearly threefold, while some others fell. In 56 more tests it moved the lowest resonance by over 10% in about a tenth, and at most by a factor of two.", "In r²SCAN the defect has less symmetry in the small supercell than in the large one. So where HSE06 and PBEsol split neighbours or stiffnesses that are alike in r²SCAN, that's probably their small supercell's doing.", "Spin–orbit coupling is left out.", "In r²SCAN, the added resistivity at 1e20 per cm³ changes by under 0.1% without the finest mesh of wavevectors, by relaxation times, and by 1.1% if the second neighbours' own force constants come from the strain alone.", "The real material's atoms are disordered, which scatters phonons strongly. This ordered model conducts much better, so a defect lowers its conductivity by a larger share.", "The pure crystal's own force constants and scattering rates were calculated once beforehand, in 1,491 core-hours, which the runs below leave out.", "VASP prints its BRMIX warning once in a charged cell's first, rough run, since that starts from neutral atoms' density. That one is harmless."]}, "run_times": ["r²SCAN relaxation in VASP (63 atoms): 1,275 s on 16 vCPUs (AMD EPYC).", "r²SCAN force constants in VASP, 3 runs (63 atoms): 1,175 to 2,918 s each on 16 vCPUs (AMD EPYC).", "the change in the force constants, and the supercell's stability, 4 runs: 1 to 3 s each on 4 vCPUs (AMD EPYC, Intel Xeon).", "r²SCAN relaxation in VASP, 2 runs (175 atoms): 537 to 2,642 s each on 32 vCPUs (AMD EPYC, Intel Xeon).", "r²SCAN force constants in VASP, 5 runs (175 atoms): 2,673 to 5,204 s each on 32 vCPUs (AMD EPYC, Intel Xeon).", "the T-matrix, and the Boltzmann equation in phono3py, 3 runs: 178 to 305 s each on 16 vCPUs (AMD EPYC, Intel Xeon).", "the scattering's phase shifts, for any resonances, 3 runs: 75 to 90 s each on 16 vCPUs (Intel Xeon).", "HSE06 relaxation in VASP (63 atoms): 1,536 s on 16 vCPUs (AMD EPYC).", "HSE06 force constants in VASP, 10 runs (63 atoms): 2,216 to 3,276 s each on 16 vCPUs (AMD EPYC, Intel Xeon).", "PBEsol relaxation in VASP (63 atoms): 352 s on 16 vCPUs (AMD EPYC).", "PBEsol force constants in VASP (63 atoms): 2,773 s on 16 vCPUs (Intel Xeon)."]}